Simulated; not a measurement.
{"formula": "MnVSe4", "space_group": "P2/m", "property": "orbital make-up of the electronic states", "method": {"name": "r²SCAN+rVV10, with Löwdin's projections of the states", "program": "our DFT code", "known_error": "In our tests on 61 crystals, our DFT code and VASP agreed within 0.05 eV on a centre and 1 point on a share nine times in ten, but another choice of orbitals often changes a share by 10 to 60% of itself, and typically moves a centre by 0.1 eV, or by 0.3 for an early metal's d and 0.7 for a metal's p."}, "notes": ["Our DFT code projects the states on free atoms' orbitals, made orthogonal by Löwdin's method, and our own script averages over energy, so counts and shares are approximate.", "A shell's centre is the mean energy of the middle 80% of its filled states, over all its element's atoms, and its marks are the means around their 10% and 90% points. Its count includes its share of the bonds, so a formally empty shell has one too.", "Energies are from the Fermi level, and states are counted down to −12 eV, or −17 for V 3d and Se 4p. A shell may have gaps between its marks, so its centre is a mean and needn't be a level. Weight in a distant band can pull a mark far out, and the centre too.", "Densities of states are of both spins, and are converged to about 5%, except beside narrow peaks and in dips. Those at the Fermi level are averaged over about 0.1 eV, so beside a steep edge they take in its tail.", "The rest of the states lies in shells that aren't named, such as most elements' outer s, or in no orbital, as between the atoms. Most metals' empty p shells aren't projected on, so their neighbours' counts and shares take in part of that weight.", "These states are calculated without spin–orbit coupling, which would split Se 4p.", "The remaining notes are on the crystal's structure and ground state.", "Without a U, r²SCAN+rVV10 can turn an insulating sulfide or selenide with moments into a metal, as r²SCAN did GaV₄S₈ in our tests, though most such metals had no gap in HSE06 either.", "r²SCAN+rVV10 can give a metal moments that are too large, or that the real one lacks, and can choose the wrong order."], "caution": "The crystal's structure or ground state is in some doubt; see the notes after the results.", "values": {"filled_shells": {"Mn 3d": {"electrons_per_atom": 5.3, "centre_eV": -3.4, "lower_mark_eV": -4.8, "upper_mark_eV": -1.8}, "V 3d": {"electrons_per_atom": 3.7, "centre_eV": -2.08, "lower_mark_eV": -5.3, "upper_mark_eV": -0.3}, "Se 4p": {"electrons_per_atom": 4.5, "centre_eV": -3.01, "lower_mark_eV": -5.0, "upper_mark_eV": -1.0}}, "states_at_the_fermi_level_per_eV_per_atom": 0.36, "mean_states_per_eV_per_atom_in_ranges_from_the_fermi_level": {"−1.5 to 0 eV": 0.56, "−0.3 to 0 eV": 0.42, "0 to 0.3 eV": 0.31, "0 to 1.5 eV": 0.56}, "shares_at_the_fermi_level_percent": {"Se 4p": 50, "V 3d": 42, "Mn 3d": 6, "the rest": 3}, "states_at_the_fermi_level_per_eV_per_atom_of_its_element": {"Mn 3d": 0.13, "V 3d": 0.9, "Se 4p": 0.27}}, "structure": {"cell": {"a": 6.163, "b": 3.464, "c": 5.835, "beta": 89.46}, "sites": [["Mn", "1a", 0, 0, 0], ["V", "1e", 0.5, 0.5, 0], ["Se", "2m", 0.3321, 0, 0.7495], ["Se", "2n", 0.1632, 0.5, 0.2455]], "relaxed_in": "r²SCAN+rVV10", "starting_structure": "a calculated one from the Alexandria database"}, "ground_state": {"method": "r²SCAN+rVV10", "program": "our DFT code", "energy_above_hull_meV_per_atom": 8, "magnetic_order": "ferromagnetic", "kind_of_order_is_decided_in_this_method": false}, "notes_on_the_results": {"notes": ["Within 1.5 eV of the Fermi level the density of states, per eV and atom and averaged over about 0.1 eV, is highest (0.99) at +1.40 eV. Within 1.5 eV of the Fermi level it is lowest (0.26) at +0.25 eV.", "The remaining notes are on the crystal's structure and ground state.", "The crystal's relaxation moved far from the starting structure.", "The magnetic order is undecided, since the lowest states are too close to rank with confidence."]}, "run_times": {"this_property": ["Our DFT code, r²SCAN+rVV10 single point with density of states (6 atoms, 360 k-points, 2,299-point k-mesh for the density of states, spin-polarised): 51 s on 16 vCPUs (AMD EPYC)."]}}